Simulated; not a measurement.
{"formula": "Ti6GeC3", "space_group": "P2_1/m", "property": "electric field gradients and quadrupole couplings", "method": {"name": "r²SCAN", "program": "dft", "known_error": "In our tests on 74 crystals, 83 quadrupole couplings of various elements lay typically 10% from the measured ones, and within 25% four times in five, though small ones can be far off."}, "notes": ["The gradients are for atoms at rest. Vzz is the tensor's principal value of largest size. A coupling is the size of eQVzz/h, for the isotope's tabulated quadrupole moment Q (Stone, IAEA, INDC(NDS)-0833, 2021). A site's number counts its element's sites in the structure's order."], "caution": "Some of these results are doubtful; see the notes after them.", "values": {"sites": {"Ti1": {"Vzz_1e21_V_per_m2": 2.44, "asymmetry": 0.95, "Vzz_axis": "at 48° to its shortest bond (to C)", "isotope": "49Ti", "quadrupole_coupling_size_MHz": 14.6, "highest_NQR_line_MHz": 2.82}, "Ti2": {"Vzz_1e21_V_per_m2": -2.07, "asymmetry": 0.23, "Vzz_axis": "along c (towards a neighbouring C)", "isotope": "49Ti", "quadrupole_coupling_size_MHz": 12.4, "highest_NQR_line_MHz": 2.64}, "Ti3": {"Vzz_1e21_V_per_m2": 7.27, "asymmetry": 0.09, "Vzz_axis": "along a", "isotope": "49Ti", "quadrupole_coupling_size_MHz": 43.4, "highest_NQR_line_MHz": 9.3}, "Ti4": {"Vzz_1e21_V_per_m2": -1.27, "asymmetry": 0.83, "Vzz_axis": "towards a neighbouring C", "isotope": "49Ti", "quadrupole_coupling_size_MHz": 7.61, "highest_NQR_line_MHz": 1.51}, "Ti5": {"Vzz_1e21_V_per_m2": 2.78, "asymmetry": 0.45, "Vzz_axis": "at 67° to its shortest bond (to C)", "isotope": "49Ti", "quadrupole_coupling_size_MHz": 16.6, "highest_NQR_line_MHz": 3.48}, "Ti6": {"Vzz_1e21_V_per_m2": 4.08, "asymmetry": 0.54, "Vzz_axis": "at 75° to its shortest bond (to C)", "isotope": "49Ti", "quadrupole_coupling_size_MHz": 24.4, "highest_NQR_line_MHz": 5.06}, "Ge": {"Vzz_1e21_V_per_m2": 14.4, "asymmetry": 0.39, "isotope": "73Ge", "quadrupole_coupling_size_MHz": 68.4, "highest_NQR_line_MHz": 11.3}, "C1": {"Vzz_1e21_V_per_m2": 0.63, "asymmetry": 0.18}, "C2": {"Vzz_1e21_V_per_m2": 0.19, "asymmetry": 0.24}, "C3": {"Vzz_1e21_V_per_m2": 1.62, "asymmetry": 0.33}}}, "structure": {"cell": {"a": 8.829, "b": 3.075, "c": 9.876, "beta": 103.1}, "sites": [["Ti", "2e", 0.0226, 0.25, 0.1258], ["Ti", "2e", 0.178, 0.25, 0.7454], ["Ti", "2e", 0.3023, 0.25, 0.2936], ["Ti", "2e", 0.4205, 0.25, 0.5858], ["Ti", "2e", 0.7005, 0.25, 0.973], ["Ti", "2e", 0.8829, 0.25, 0.5397], ["Ge", "2e", 0.5522, 0.25, 0.1835], ["C", "2e", 0.1365, 0.25, 0.9492], ["C", "2e", 0.6524, 0.25, 0.5633], ["C", "2e", 0.9832, 0.25, 0.3459]], "relaxed_in": "r²SCAN", "starting_structure": "a calculated one from the Alexandria database"}, "ground_state": {"method": "r²SCAN", "program": "dft", "energy_above_hull_meV_per_atom": 108, "magnetic_order": "none"}, "notes_on_the_results": {"notes": ["At Ge, C1, C2 and C3, a coarser mesh of k-points may change the gradient by up to a quarter, or by 0.04 × 10²¹ V/m² where it is small.", "Where the asymmetry is near 1, Vzz's sign and axis say little."]}, "run_times": {"this_property": ["r²SCAN single point with electric field gradients, 2 runs (20 atoms): 20 s (330 k-points) and 54 s (780 k-points) on 16 vCPUs (Intel Xeon)."]}}